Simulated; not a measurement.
{"formula": "FeRuP4", "space_group": "P2/m", "property": "Seebeck coefficient against doping and temperature", "of": {"carriers": "electrons"}, "method": {"name": "Boltzmann equation at a constant relaxation time, on HSE06's bands with spin–orbit coupling, as our own script fitted them to its levels and r²SCAN's", "program": "The DFT code and BoltzTraP2 26.3.1", "known_error": "In our tests on 16 doped crystals with gaps under 1 eV in r²SCAN, it missed 66 measured coefficients by 20 μV/K in the median, and nine in ten by under 70."}, "notes": ["BoltzTraP2 interpolated the bands from 659 k-points that symmetry leaves distinct, and misses further points near the edges by about 1 meV.", "Each mass is that of one parabolic band with as many electrons and the same conductivity or Seebeck coefficient. Those are of the electrons alone, and count the undoped crystal's own among them.", "The values without an axis are for grains of all orientations side by side. In so low a symmetry the axes are the conductivity's principal ones, which are found anew at each doping and temperature.", "While one sign of carrier conducts, the coefficient depends on how the relaxation time changes with energy, and not on its length. The second set of values has scattering in proportion to the density of states, which in doped crystals missed measurements by more, nearly always falling short, and sometimes had the wrong sign.", "Doping only moves the Fermi level in the static crystal's bands, which is crude at 10²¹ per cm³. Phonon drag and polarons are left out, and whether the crystal can be so doped or so heated isn't calculated.", "The remaining notes are on the crystal's structure and ground state.", "r²SCAN puts the magnetic metals Cr, Fe and Co too low in energy beside many of their compounds, so one that has been made can seem unstable, most of all where that element is among its competing phases."], "caution": "Some of these results are doubtful; see the notes after them.", "structure": {"cell": {"a": 5.023, "b": 2.82, "c": 5.771, "beta": 90.04}, "sites": [["Fe", "1a", 0, 0, 0], ["Ru", "1h", 0.5, 0.5, 0.5], ["P", "2m", 0.1584, 0, 0.6349], ["P", "2n", 0.3247, 0.5, 0.1221]], "relaxed_in": "r²SCAN", "starting_structure": "a calculated one from the Open Quantum Materials Database"}, "values": {"net_doping_per_cm3": [1e+18, 1e+19, 1e+20, 1e+21], "seebeck_coefficient_microvolt_per_K": {"300 K": [-529, -333, -152, -45], "600 K": [-625, -427, -236, -88], "900 K": [-627, -487, -293, -130]}, "seebeck_coefficient_with_scattering_by_density_of_states_microvolt_per_K": {"300 K": [-474, -280, -110, -19], "600 K": [-567, -370, -181, -40], "900 K": [-555, -421, -228, -64]}, "seebeck_coefficient_by_axis_microvolt_per_K": {"best conducting": {"300 K": [-525, -329, -149, -45], "600 K": [-622, -424, -233, -91], "900 K": [-654, -487, -294, -134]}, "second": {"300 K": [-532, -335, -155, -43], "600 K": [-626, -428, -236, -85], "900 K": [-650, -486, -292, -126]}, "third": {"300 K": [-534, -337, -157, -47], "600 K": [-632, -434, -242, -90], "900 K": [-501, -489, -296, -124]}}, "conductivity_over_relaxation_time_1e18_per_ohm_m_s": {"300 K": [0.037, 0.37, 3.6, 31], "600 K": [0.035, 0.35, 3.4, 30], "900 K": [0.034, 0.32, 3.2, 28]}, "conductivity_over_relaxation_time_by_axis_1e18_per_ohm_m_s": {"best conducting": {"300 K": [0.051, 0.51, 4.8, 40], "600 K": [0.046, 0.46, 4.5, 39], "900 K": [0.044, 0.43, 4.2, 38]}, "second": {"300 K": [0.045, 0.44, 4.4, 38], "600 K": [0.042, 0.42, 4.2, 36], "900 K": [0.041, 0.39, 3.9, 34]}, "third": {"300 K": [0.016, 0.16, 1.5, 15], "600 K": [0.015, 0.15, 1.5, 14], "900 K": [0.017, 0.15, 1.5, 13]}}, "undoped_seebeck_coefficient_microvolt_per_K": {"600 K": 304, "900 K": 161}, "undoped_seebeck_coefficient_with_scattering_by_density_of_states_microvolt_per_K": {"600 K": 470, "900 K": 201}, "undoped_seebeck_coefficient_by_axis_microvolt_per_K": {"best conducting": {"600 K": 727, "900 K": 590}, "second": {"600 K": 85, "900 K": -122}, "third": {"600 K": 42, "900 K": -84}}, "undoped_conductivity_over_relaxation_time_1e18_per_ohm_m_s": {"600 K": 0.00018, "900 K": 0.012}, "undoped_conductivity_over_relaxation_time_by_axis_1e18_per_ohm_m_s": {"best conducting": {"600 K": 0.00019, "900 K": 0.014}, "second": {"600 K": 0.00017, "900 K": 0.012}, "third": {"600 K": 0.00017, "900 K": 0.011}}, "undoped_carriers_of_each_sign_per_cm3": {"600 K": 1900000000000000.0, "900 K": 1.6e+17}, "fermi_level_above_the_conduction_band_bottom_eV": {"300 K": [-0.09, -0.03, 0.05, 0.24], "600 K": [-0.25, -0.12, 0.01, 0.23], "900 K": [-0.42, -0.24, -0.05, 0.2]}, "conductivity_mass_in_electron_masses": {"300 K": [0.76, 0.76, 0.79, 0.91], "600 K": [0.81, 0.82, 0.83, 0.94], "900 K": [0.87, 0.88, 0.89, 0.99]}, "seebeck_mass_in_electron_masses": {"300 K": [1.3, 1.3, 1.3, 1.5], "600 K": [1.4, 1.4, 1.4, 1.6], "900 K": [1.5, 1.5, 1.5, 1.7]}, "highest_power_factor_over_relaxation_time_1e10_W_per_m_K2_s": {"300 K": 8.5, "600 K": 24, "900 K": 48}, "doping_at_that_power_factor_per_cm3": {"300 K": 1e+20, "600 K": 5e+20, "900 K": 1e+21}, "seebeck_coefficient_at_that_power_factor_microvolt_per_K": {"300 K": -130, "600 K": -123, "900 K": -130}, "gap_of_these_bands_eV": 1.11}, "ground_state": {"method": "r²SCAN", "program": "dft", "energy_above_hull_meV_per_atom": 22, "magnetic_order": "none"}, "notes_on_the_results": {"notes": ["The bands are r²SCAN's, corrected by a fit to HSE06's own levels at 98 k-points. Near the edges the fit misses a point that is left out of it by about 16 meV, on average.", "The bands have a gap of 1.11 eV, against a gap of 0.49 eV in r²SCAN with spin–orbit coupling.", "Within 0.3 eV of their bottom, the conduction bands have minima at a point near k = (0, 0.23, 0) (2 valleys). Here k is in the reciprocal axes of the conventional cell. Valleys with a barrier of under 15 meV between them count as one.", "The undoped crystal's own electrons and holes change the coefficient by 10 μV/K or more up to 10¹⁸ per cm³ at 900 K, and the second set's often at heavier doping and lower temperature too. Those values hang on the gap, and on giving electrons and holes the same relaxation time.", "The undoped values hang on the gap, and the coefficient above all on the assumption that electrons and holes have the same relaxation time. At 600 K they hold only for a perfect crystal, since a real one's defects can outnumber so few carriers. At 600 K the coefficient can be tens of μV/K off, since the sums count no state over 18 kT from the Fermi level. At 300 K the gap is too wide for the sums to give them.", "The highest power factor is sought among the dopings of 10¹⁷ to 10²¹ per cm³ that give the coefficient the carriers' own sign, and leave the Fermi level within 0.5 eV of the gap. At 900 K it is still rising at one of those limits.", "The remaining notes are on the crystal's structure and ground state.", "In r²SCAN, a gap as narrow as this crystal's is often half the real one, or less."]}, "run_times": {"this_property": ["r²SCAN+SOC single point with band energies, 7 runs (6 atoms, 216 k-points): from 7 s (bands at 150 k-points) to 24 s (bands at 131 k-points) on 16 vCPUs, summing to 83 s.", "Gaussian-process model of a hybrid's correction to the bands, 4 runs: 1 to 2 s each on 4 vCPUs (AMD EPYC), summing to 7 s.", "HSE06+SOC single point with band energies, 3 runs (6 atoms, 96 k-points, light settings): from 22 s (bands at 25 k-points) to 52 s (bands at 20 k-points) on 16 vCPUs, summing to 1.7 min.", "BoltzTraP2, band interpolation and Boltzmann transport (6 atoms, 6 bands, 659 irreducible k-points): 10 s on 4 vCPUs (AMD EPYC).", "BoltzTraP2, band interpolation and search for valleys (6 atoms, 6 bands, 659 irreducible k-points): 7 s on 4 vCPUs (AMD EPYC).", "Together these used 51 vCPU-minutes."]}}